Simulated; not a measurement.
{"series": "surface segregation, as the crystal changes (dopant: B; its sublattice: cation sites; face: (000-1); cover: H; with one top atom in four uncovered)", "what_changes": "the crystal", "about": "These values are gathered from the members' own records, and the series may have further members that aren't given here. A pair of members is compared in the methods that have both. The methods disagree on it if two put it in opposite orders, each by more than any stated margin, and it's otherwise too close to tell if one is within that margin. Signs are counted likewise. A percentage is null where the mean size is within the margin. Agreement between methods doesn't show that they're right.", "quantities": [{"quantity": "the segregation energy from a deep layer to the lowest site in the outermost layer of the atoms that it replaces, with any cover left in place, in eV", "methods_and_checks": ["Plane-wave PAW DFT on slabs in the DFT code, with no zero-point terms. The structures were relaxed with r²SCAN+rVV10, and any other method is a single point on those. This sort of step missed our check against measurements. Against 6 measured segregation enthalpies on Si(001) and Ge(001), r²SCAN+rVV10 was off by 0.29 eV on average (53% of their mean size), and too low in 4. On the same structures the error was 0.30 eV (53%) in HSE06-D3(BJ), 0.26 eV (47%) in rev-vdW-DF2, 0.28 eV (51%) in RPBE. Of 9 differences over 0.3 eV between those cases, r²SCAN+rVV10 had the right sign in 8, and was off by 0.39 eV (72%) on average. The references are all one laboratory's, from growth that may not have reached equilibrium, and no compound was checked. RPBE has no dispersion term, so can put a state that dispersion binds, as it does a large adsorbed molecule, far too high. The methods' agreement is therefore also counted without it. "], "members": [{"member": "AlN", "r²SCAN+rVV10": -0.9, "HSE06-D3(BJ)": -0.98, "rev-vdW-DF2": -0.86, "RPBE": -0.86, "ωB97M-V": -0.91}, {"member": "GaN", "r²SCAN+rVV10": -0.86, "HSE06-D3(BJ)": -0.95, "rev-vdW-DF2": -0.83, "RPBE": -0.84, "ωB97M-V": -0.88}], "agreement": {"margin": 0.03, "all methods but RPBE": {"on_each_member's_sign": {"agree": 2, "disagree": 0}, "on_each_pair's_order": {"agree": 0, "disagree": 0, "too_close_to_tell": 1}}, "all methods": {"on_each_member's_sign": {"agree": 2, "disagree": 0}, "on_each_pair's_order": {"agree": 0, "disagree": 0, "too_close_to_tell": 1}}, "HSE06-D3(BJ) against r²SCAN+rVV10": {"on_each_member's_sign": {"agree": 2, "disagree": 0}, "on_each_pair's_order": {"agree": 0, "disagree": 0, "too_close_to_tell": 1}, "mean_difference": -0.085, "mean_absolute_difference_as_percent_of_the_mean_size": 9.7, "mean_absolute_difference_in_changes_between_members_as_percent_of_their_mean_size": 25.0}, "rev-vdW-DF2 against r²SCAN+rVV10": {"on_each_member's_sign": {"agree": 2, "disagree": 0}, "on_each_pair's_order": {"agree": 0, "disagree": 0, "too_close_to_tell": 1}, "mean_difference": 0.035, "mean_absolute_difference_as_percent_of_the_mean_size": 4.0, "mean_absolute_difference_in_changes_between_members_as_percent_of_their_mean_size": 25.0}, "ωB97M-V against r²SCAN+rVV10": {"on_each_member's_sign": {"agree": 2, "disagree": 0}, "on_each_pair's_order": {"agree": 0, "disagree": 0, "too_close_to_tell": 1}, "mean_difference": -0.015, "mean_absolute_difference_as_percent_of_the_mean_size": 1.7, "mean_absolute_difference_in_changes_between_members_as_percent_of_their_mean_size": 25.0}, "RPBE against r²SCAN+rVV10": {"on_each_member's_sign": {"agree": 2, "disagree": 0}, "on_each_pair's_order": {"agree": 0, "disagree": 0, "too_close_to_tell": 1}, "mean_difference": 0.03, "mean_absolute_difference_as_percent_of_the_mean_size": 3.4, "mean_absolute_difference_in_changes_between_members_as_percent_of_their_mean_size": 50.0}}}, {"quantity": "the segregation energy from a deep layer to the lowest site in the second outermost layer of the atoms that it replaces, with any cover left in place, in eV", "methods_and_checks": ["Plane-wave PAW DFT on slabs in the DFT code, with no zero-point terms. The structures were relaxed with r²SCAN+rVV10, and any other method is a single point on those. This sort of step missed our check against measurements. Against 6 measured segregation enthalpies on Si(001) and Ge(001), r²SCAN+rVV10 was off by 0.29 eV on average (53% of their mean size), and too low in 4. On the same structures the error was 0.30 eV (53%) in HSE06-D3(BJ), 0.26 eV (47%) in rev-vdW-DF2, 0.28 eV (51%) in RPBE. Of 9 differences over 0.3 eV between those cases, r²SCAN+rVV10 had the right sign in 8, and was off by 0.39 eV (72%) on average. The references are all one laboratory's, from growth that may not have reached equilibrium, and no compound was checked. RPBE has no dispersion term, so can put a state that dispersion binds, as it does a large adsorbed molecule, far too high. The methods' agreement is therefore also counted without it. "], "members": [{"member": "AlN", "r²SCAN+rVV10": -0.07, "HSE06-D3(BJ)": -0.09, "rev-vdW-DF2": -0.06, "RPBE": -0.06, "ωB97M-V": -0.07}, {"member": "GaN", "r²SCAN+rVV10": -0.07, "HSE06-D3(BJ)": -0.09, "rev-vdW-DF2": -0.07, "RPBE": -0.07, "ωB97M-V": -0.08}], "agreement": {"margin": 0.03, "all methods but RPBE": {"on_each_member's_sign": {"agree": 2, "disagree": 0}, "on_each_pair's_order": {"agree": 0, "disagree": 0, "too_close_to_tell": 1}}, "all methods": {"on_each_member's_sign": {"agree": 2, "disagree": 0}, "on_each_pair's_order": {"agree": 0, "disagree": 0, "too_close_to_tell": 1}}, "HSE06-D3(BJ) against r²SCAN+rVV10": {"on_each_member's_sign": {"agree": 2, "disagree": 0}, "on_each_pair's_order": {"agree": 0, "disagree": 0, "too_close_to_tell": 1}, "mean_difference": -0.02, "mean_absolute_difference_as_percent_of_the_mean_size": 28.6, "mean_absolute_difference_in_changes_between_members_as_percent_of_their_mean_size": null}, "rev-vdW-DF2 against r²SCAN+rVV10": {"on_each_member's_sign": {"agree": 2, "disagree": 0}, "on_each_pair's_order": {"agree": 0, "disagree": 0, "too_close_to_tell": 1}, "mean_difference": 0.005, "mean_absolute_difference_as_percent_of_the_mean_size": 7.1, "mean_absolute_difference_in_changes_between_members_as_percent_of_their_mean_size": null}, "ωB97M-V against r²SCAN+rVV10": {"on_each_member's_sign": {"agree": 2, "disagree": 0}, "on_each_pair's_order": {"agree": 0, "disagree": 0, "too_close_to_tell": 1}, "mean_difference": -0.005, "mean_absolute_difference_as_percent_of_the_mean_size": 7.1, "mean_absolute_difference_in_changes_between_members_as_percent_of_their_mean_size": null}, "RPBE against r²SCAN+rVV10": {"on_each_member's_sign": {"agree": 2, "disagree": 0}, "on_each_pair's_order": {"agree": 0, "disagree": 0, "too_close_to_tell": 1}, "mean_difference": 0.005, "mean_absolute_difference_as_percent_of_the_mean_size": 7.1, "mean_absolute_difference_in_changes_between_members_as_percent_of_their_mean_size": null}}}]}